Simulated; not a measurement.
{"formula": "Fe2NbGa", "space_group": "P4/mmm", "property": "orbital make-up of the electronic states", "method": {"name": "r²SCAN, with Löwdin's projections of the states", "program": "our DFT code", "known_error": "In our tests on 61 crystals, our DFT code and VASP agreed within 0.05 eV on a centre and 1 point on a share nine times in ten, but another choice of orbitals often changes a share by 10 to 60% of itself, and typically moves a centre by 0.1 eV, or by 0.3 for an early metal's d and 0.7 for a metal's p."}, "notes": ["Our DFT code projects the states on free atoms' orbitals, made orthogonal by Löwdin's method, and our own script averages over energy, so counts and shares are approximate.", "A shell's centre is the mean energy of the middle 80% of its filled states, over all its element's atoms, and its marks are the means around their 10% and 90% points. Its count includes its share of the bonds, so a formally empty shell has one too.", "Energies are from the Fermi level, and states are counted down to −12 eV, or −17 for Nb 4d, Ga 4s and Ga 4p. A shell may have gaps between its marks, so its centre is a mean and needn't be a level. Weight in a distant band can pull a mark far out, and the centre too.", "Densities of states are of both spins, and are converged to about 5%, except beside narrow peaks and in dips. Those at the Fermi level are averaged over about 0.1 eV, so beside a steep edge they take in its tail.", "The rest of the states lies in shells that aren't named, such as most elements' outer s, or in no orbital, as between the atoms. Most metals' empty p shells aren't projected on, so their neighbours' counts and shares take in part of that weight.", "The remaining notes are on the crystal's structure and ground state.", "r²SCAN puts the magnetic metals Cr, Fe and Co too low in energy beside many of their compounds, so one that has been made can seem unstable, most of all where that element is among its competing phases.", "r²SCAN can give a metal moments that are too large, or that the real one lacks, and can choose the wrong order."], "caution": "The crystal's structure or ground state is in some doubt; see the notes after the results.", "structure": {"cell": {"a": 4.15, "c": 3.168}, "sites": [["Fe", "2e", 0, 0.5, 0.5], ["Nb", "1a", 0, 0, 0], ["Ga", "1c", 0.5, 0.5, 0]], "relaxed_in": "r²SCAN", "starting_structure": "a calculated one from the Open Quantum Materials Database"}, "values": {"filled_shells": {"Fe 3d": {"electrons_per_atom": 6.8, "centre_eV": -2.52, "lower_mark_eV": -4.3, "upper_mark_eV": -0.9}, "Nb 4d": {"electrons_per_atom": 4.4, "centre_eV": -2.84, "lower_mark_eV": -5.3, "upper_mark_eV": -1.0}, "Ga 4s": {"electrons_per_atom": 1.1, "centre_eV": -7.5, "lower_mark_eV": -9.3, "upper_mark_eV": -3.4}, "Ga 4p": {"electrons_per_atom": 2.6, "centre_eV": -3.52, "lower_mark_eV": -6.4, "upper_mark_eV": -1.1}}, "states_at_the_fermi_level_per_eV_per_atom": 0.35, "mean_states_per_eV_per_atom_in_ranges_from_the_fermi_level": {"−1.5 to 0 eV": 0.81, "−0.3 to 0 eV": 0.4, "0 to 0.3 eV": 0.61, "0 to 1.5 eV": 0.66}, "shares_at_the_fermi_level_percent": {"Fe 3d": 51, "Nb 4d": 26, "Ga 4p": 6, "Ga 4s": 1, "the rest": 17}, "states_at_the_fermi_level_per_eV_per_atom_of_its_element": {"Fe 3d": 0.35, "Nb 4d": 0.37, "Ga 4s": 0.009, "Ga 4p": 0.079}}, "ground_state": {"method": "r²SCAN", "program": "our DFT code", "energy_above_hull_meV_per_atom": 131, "magnetic_order": "antiferromagnetic"}, "notes_on_the_results": {"notes": ["Within 1.5 eV of the Fermi level the density of states, per eV and atom and averaged over about 0.1 eV, is highest (1.66) at the lower end of that range. Within 1.5 eV of the Fermi level it is lowest (0.33) at +0.05 eV.", "The remaining notes are on the crystal's structure and ground state.", "Another structure of this formula, one from the Materials Project in space group Fm-3m, lies 40 meV per atom below the crystal."]}, "run_times": {"this_property": ["Our DFT code, r²SCAN single point with density of states (8 atoms, 486 k-points, 2,816-point k-mesh for the density of states, spin-polarised): 16 s on 16 vCPUs (AMD EPYC)."]}}